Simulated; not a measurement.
{"formula": "YAl3N4", "space_group": "Cm", "property": "a dopant's or impurity's charge states, levels and formation energy", "of": {"defect": "Mg on Y's site"}, "series": ["Guests on Y's site in YAl3N4 (Cm)", "Mg on Y's site in different crystals"], "results": {"r²SCAN": {"method": {"name": "r²SCAN supercell at one k-point, searched from several starting structures in PBEsol, corrected for its size, and set against HSE06's band edges, with the energies of the states that are stable or nearly so from a larger supercell of 144 atoms", "program": "VASP 6.6.1 for the supercells and the alignment of the band edges, and our DFT code for the host's permittivities, gap in HSE06 and competing phases, with our own scripts for the search, the relaxations and the size correction", "known_error": "As it's run here, 23 levels of single acceptors were 0.20 eV from measured ones on average, or 48% of their mean depth, and mostly too deep. It gave no value for 1 more, which may be the harder ones. The tests of the method as it's run here weren't blind: the calculation, and our rules for which values count, were refined after results on those cases had been seen, though nothing was fitted to them. With earlier builds and no larger supercell, a blind test missed our pass mark on 15 acceptors, whose depths were 0.20 eV from measured ones on average (75% of the mean depth), and mostly too large. Formation energies were checked only for 8 interstitial 3d metals in Si, and were 0.43 eV (16%) from measured ones on average, and mostly too low.", "formation_energies": "They are VASP's, all raised by 0.06 eV, which is our DFT code's difference from it on single points at a charge of −1, each with its own elements. That is because VASP's PAW files here are lighter."}, "values": {"host_band_gap_in_HSE06_eV": 3.71, "stable_charges": [1, 0, -1], "transition_levels": [{"charges": "+1/0", "above_valence_band_eV": 0.58, "below_conduction_band_eV": 3.13}, {"charges": "0/-1", "above_valence_band_eV": 1.19, "below_conduction_band_eV": 2.52}], "formation_energy_with_fermi_level_at_valence_band_top_eV": {"+1": -1.03, "0": -0.45, "-1": 0.74}, "formation_energy_with_fermi_level_in_mid_gap_eV": -1.12, "growth_for_these_energies": {"favours_the_defect": "most", "chemical_potentials_from_elements_at_0_K_eV": {"Mg": -0.85, "Y": -2.89}, "in_equilibrium_with": ["the phases into which the crystal would decompose, in its place", "N₂ gas at 1000 K and 1 bar", "solid Mg₃N₂ from the Materials Project", "solid YN from the Materials Project"]}, "unpaired_electrons": {"+1": 0, "0": 1, "-1": 0}, "capture_of_a_carrier": {"charge_before": 0, "captures": "electron", "zero_phonon_line_eV": 2.53, "relaxation_energy_eV": 0.67, "mean_phonon_energy_meV": 67, "huang_rhys_factor": 9.9, "classical_barrier_to_nonradiative_capture_eV": 1.3, "emission_peak_if_radiative_eV": 1.86, "emission_width_at_300_K_eV": 0.54}}, "bader_charges": {"method": "Bader's partition of r²SCAN's density in our DFT code, on VASP's structures and spins, in units of e. They are usually much smaller than formal charges.", "by_the_cell's_charge": {"+1": {"guest": 1.67, "atom_that_it_replaces": 1.93, "nearest_neighbours": [{"element": "N", "count": 4, "mean_charge": -2.05, "in_the_perfect_crystal": -2.27}]}, "0": {"guest": 1.68, "atom_that_it_replaces": 1.93, "nearest_neighbours": [{"element": "N", "count": 4, "mean_charge": -2.25, "in_the_perfect_crystal": -2.27}]}, "−1": {"guest": 1.69, "atom_that_it_replaces": 1.93, "nearest_neighbours": [{"element": "N", "count": 4, "mean_charge": -2.39, "in_the_perfect_crystal": -2.27}]}}}, "second_code": {"method": "Our DFT code repeated the stable states in r²SCAN as single points on VASP's structures and spins, with its own PAW files and its own energies of the elements. It then searched each for a lower electronic state, with the spin free and the atoms held. The structures, the band edges, any change in a larger supercell and any hydrogen-like estimate are taken from the first calculation, so those aren't checked.", "levels_above_valence_band": {"(+1/0)": {"VASP_eV": 0.58, "dft_eV": 0.6, "difference_as_percent_of_the_gap": 0.5}, "(0/−1)": {"VASP_eV": 1.19, "dft_eV": 1.19, "difference_as_percent_of_the_gap": 0.0}}, "formation_energy_from_the_elements_in_mid_gap": {"VASP_eV": 0.87, "dft_eV": 0.93, "difference_as_percent": 6.7}, "search_by_charge": {"+1": "It found no state more than 0.05 eV lower.", "0": "It found no state more than 0.05 eV lower.", "−1": "It found no state more than 0.05 eV lower."}}, "g0w0": {"method": "Our DFT code ran G₀W₀ from r²SCAN, without spin–orbit coupling, on the host's own cell, with a k-mesh of 4×3×4, and on the defect's closed shells, with the supercell's 72 sites and one k-point. A closed shell's quasiparticle gives the level with the atoms held, and our own code corrects that for the cell's size, taking its charge as a point. VASP's energy of the relaxation that follows is added where an electron leaves, and subtracted where one arrives. A level that takes several electrons at once is the mean of its steps. These levels weren't converged in the cell's size or checked against measurements, and a d or f level can depend strongly on the functional from which G₀W₀ starts.", "host's_gap_eV": 4.09, "levels": {"(+1/0)": {"r²SCAN's_level_as_percent_of_HSE06's_gap": 16, "G₀W₀'s_level_above_its_valence_band_eV": 0.79, "as_percent_of_its_gap": 19, "steps": [{"from_charge": 1, "to_charge": 0, "G₀W₀'s_level_with_the_atoms_held_eV": 4.2, "r²SCAN's_relaxation_energy_eV": 3.56, "change_in_a_larger_supercell_eV": 0.15}]}, "(0/−1)": {"r²SCAN's_level_as_percent_of_HSE06's_gap": 32, "G₀W₀'s_level_above_its_valence_band_eV": 0.95, "as_percent_of_its_gap": 23, "steps": [{"from_charge": -1, "to_charge": 0, "G₀W₀'s_level_with_the_atoms_held_eV": 0.5, "r²SCAN's_relaxation_energy_eV": 0.41, "change_in_a_larger_supercell_eV": 0.04}]}}}}, "HSE06": {"method": {"name": "HSE06 supercell at one k-point, with the atoms relaxed from where r²SCAN left them after a search in PBEsol, and corrected for its size, with r²SCAN's changes of energy in a larger supercell of 144 atoms", "program": "Our DFT code, after the semilocal runs in VASP 6.6.1, with our own scripts for the search, the relaxations and the size correction", "known_error": "As it's run here, 22 levels of single acceptors were 0.12 eV from measured ones on average, or 29% of their mean depth. It gave no value for 2 more, which may be the harder ones. The tests of the method as it's run here weren't blind: the calculation, and our rules for which values count, were refined after results on those cases had been seen, though nothing was fitted to them."}, "values": {"host_band_gap_eV": 3.73, "stable_charges": [1, 0, -1], "transition_levels": [{"charges": "+1/0", "above_valence_band_eV": 0.74, "below_conduction_band_eV": 2.99}, {"charges": "0/-1", "above_valence_band_eV": 0.97, "below_conduction_band_eV": 2.76}], "capture_of_a_carrier": {"charge_before": 0, "captures": "electron", "zero_phonon_line_eV": 2.76, "relaxation_energy_eV": 0.84, "mean_phonon_energy_meV": 67, "huang_rhys_factor": 12.6, "classical_barrier_to_nonradiative_capture_eV": 1.11, "emission_peak_if_radiative_eV": 1.93, "emission_width_at_300_K_eV": 0.6}}}, "DD-RSH-CAM": {"method": {"name": "DD-RSH-CAM supercell at one k-point, with the atoms relaxed from where r²SCAN left them after a search in PBEsol, and corrected for its size, with r²SCAN's changes of energy in a larger supercell of 144 atoms", "program": "Our DFT code, after the semilocal runs in VASP 6.6.1, with our own scripts for the search, the relaxations and the size correction", "known_error": "As it's run here, 20 levels of single acceptors were 0.53 eV from measured ones on average, or 122% of their mean depth, and mostly too deep. We count that as a miss. It gave no value for 4 more, which may be the harder ones. The tests of the method as it's run here weren't blind: the calculation, and our rules for which values count, were refined after results on those cases had been seen, though nothing was fitted to them."}, "values": {"host_band_gap_eV": 4.26, "stable_charges": [1, 0, -1], "transition_levels": [{"charges": "+1/0", "above_valence_band_eV": 1.07, "below_conduction_band_eV": 3.19}, {"charges": "0/-1", "above_valence_band_eV": 1.44, "below_conduction_band_eV": 2.82}], "capture_of_a_carrier": {"charge_before": 0, "captures": "electron", "zero_phonon_line_eV": 2.82, "relaxation_energy_eV": 0.88, "mean_phonon_energy_meV": 67, "huang_rhys_factor": 13.1, "classical_barrier_to_nonradiative_capture_eV": 1.07, "emission_peak_if_radiative_eV": 1.94, "emission_width_at_300_K_eV": 0.62}}}}, "agreement": "The functionals r²SCAN, HSE06 and DD-RSH-CAM agree that this defect can turn positive (a donor level) or negative (an acceptor level), and that it is stable at a charge of +1, 0 and −1. A level counts here however deep it is, and needn't dope the crystal. Of the levels that can be compared, (+1/0) differs most: r²SCAN, HSE06 and DD-RSH-CAM put it 16%, 20% and 25% of the way up their gaps, and differ by 9% of the gap. These results aren't independent: the hybrids start from r²SCAN's structures and spins, or from each other's, and try no other charge, and r²SCAN takes HSE06's band edges.", "formation_energy_from_the_elements_in_mid_gap": {"about": "The guest comes from its element at 0 K, and any atom that it replaces returns to its own, so no compound limits their chemical potentials. The Fermi level is in the middle of HSE06's gap, and each method has its own lowest charge there. The elements have r²SCAN's structures and magnetic orders in each method, but for weak moments and moves worth under 0.05 eV, and any change that r²SCAN found in a larger supercell is added in each. Unless it's noted otherwise, the r²SCAN and rev-vdW-DF2 values are VASP's, shifted by our DFT code's difference from it on single points in r²SCAN. The HSE06 value comes from the same code and supercells as its levels, with no dispersion forces. The rev-vdW-DF2 value comes from single points in VASP on r²SCAN's structures and spins, at each charge within 0.5 eV of the lowest in r²SCAN. HSE06's and rev-vdW-DF2's formation energies haven't been checked against measurements. HSE06's value rests on elemental Y, and a hybrid is poorly suited to a metal with partly filled d bands.", "r²SCAN": {"program": "VASP, shifted towards our DFT code", "charge": -1, "energy_eV": 0.93}, "HSE06": {"program": "our DFT code", "charge": -1, "energy_eV": 1.04, "by_charge_with_fermi_level_at_valence_band_top_eV": {"+1": 1.2, "0": 1.94, "−1": 2.9}}, "rev-vdW-DF2": {"program": "VASP, shifted towards our DFT code", "charge": -1, "energy_eV": 0.8}, "agreement": {"on_the_sign": "they agree", "spread_eV": 0.24, "spread_as_percent_of_the_mean_size": 26}}, "explaining_quantities": {"about": "These are for the first supercell, and the charges that came out stable, except those whose energy is only an estimate. Each functional relaxes from the last one's structure, and stops once it's predicted to gain under 8 meV more (16 in r²SCAN, after its first step), so distances may be a few hundredths of an Å off its own minimum, or still the last one's. One k-point can split bonds that should be equal, by as much as 6% for a soft centre in a narrow gap, and so a splitting of that size doesn't show a real distortion. A guest's move off its site may be false too. Orbitals are Kohn–Sham ones at the supercell's one k-point, which misses the band edges, and count from that functional's own valence-band top with no correction for the cell's charge, so they aren't transition levels. The nearest atoms needn't all be bonded.", "host_band_edges_on_r²SCAN's_structure_with_the_mean_potentials_aligned": {"r²SCAN": {"valence_band_top_eV": 0.0, "conduction_band_bottom_eV": 2.99}, "HSE06": {"valence_band_top_eV": -0.67, "conduction_band_bottom_eV": 3.04}}, "host_static_permittivity_in_r²SCAN_principal_values": [9.7, 9.8, 11.6], "r²SCAN": {"moments_and_shares": "within VASP's atomic spheres", "nearest_atoms_of_the_replaced_atom_Å": {"N": [2.13, 2.13, 2.2, 2.21]}, "by_charge": {"+1": {"nearest_atoms_Å": {"N": [1.95, 1.96, 2.0, 2.0]}, "guest_off_its_site_Å": 0.44, "largest_move_of_a_host_atom_Å": 0.8, "the_cell's_moment_μB": 0, "highest_filled_orbital": {"eV": -0.05, "percent_on_the_guest": 0}, "lowest_empty_orbital": {"eV": 3.2, "percent_on_the_guest": 0}}, "0": {"nearest_atoms_Å": {"N": [2.01, 2.01, 2.02, 2.03]}, "guest_off_its_site_Å": 0.15, "largest_move_of_a_host_atom_Å": 0.25, "the_cell's_moment_μB": 1, "moment_on_the_guest_μB": 0.0, "highest_filled_orbital": {"eV": -0.04, "percent_on_the_guest": 0}, "lowest_empty_orbital": {"eV": 0.55, "percent_on_the_guest": 1}}, "-1": {"no_atom_moved_in_this_functional": true, "nearest_atoms_Å": {"N": [2.01, 2.01, 2.08, 2.08]}, "guest_off_its_site_Å": 0.04, "largest_move_of_a_host_atom_Å": 0.13, "the_cell's_moment_μB": 0, "highest_filled_orbital": {"eV": 0.19, "percent_on_the_guest": 1}, "lowest_empty_orbital": {"eV": 3.85, "percent_on_the_guest": 0}}}}, "HSE06": {"moments_and_shares": "Hirshfeld's and Voronoi's, in our DFT code", "nearest_atoms_of_the_replaced_atom_Å": {"N": [2.12, 2.12, 2.19, 2.21]}, "by_charge": {"+1": {"nearest_atoms_Å": {"N": [1.96, 1.96, 2.0, 2.0]}, "guest_off_its_site_Å": 0.44, "largest_move_of_a_host_atom_Å": 0.81, "the_cell's_moment_μB": 0, "highest_filled_orbital": {"eV": -0.04, "percent_on_the_guest": 1}, "lowest_empty_orbital": {"eV": 4.18, "percent_on_the_guest": 0}}, "0": {"nearest_atoms_Å": {"N": [2.02, 2.02, 2.02, 2.03]}, "guest_off_its_site_Å": 0.18, "largest_move_of_a_host_atom_Å": 0.27, "the_cell's_moment_μB": 1, "moment_on_the_guest_μB": 0.01, "highest_filled_orbital": {"eV": -0.01, "percent_on_the_guest": 1}, "lowest_empty_orbital": {"eV": 1.55, "percent_on_the_guest": 1}}, "-1": {"nearest_atoms_Å": {"N": [2.0, 2.0, 2.08, 2.08]}, "guest_off_its_site_Å": 0.03, "largest_move_of_a_host_atom_Å": 0.13, "the_cell's_moment_μB": 0, "highest_filled_orbital": {"eV": 0.18, "percent_on_the_guest": 2}, "lowest_empty_orbital": {"eV": 4.63, "percent_on_the_guest": 0}}}}, "DD-RSH-CAM": {"moments_and_shares": "Hirshfeld's and Voronoi's, in our DFT code", "nearest_atoms_of_the_replaced_atom_Å": {"N": [2.12, 2.12, 2.19, 2.21]}, "by_charge": {"+1": {"nearest_atoms_Å": {"N": [1.96, 1.96, 1.99, 2.0]}, "guest_off_its_site_Å": 0.43, "largest_move_of_a_host_atom_Å": 0.81, "the_cell's_moment_μB": 0, "highest_filled_orbital": {"eV": -0.05, "percent_on_the_guest": 1}, "lowest_empty_orbital": {"eV": 4.88, "percent_on_the_guest": 0}}, "0": {"nearest_atoms_Å": {"N": [2.02, 2.02, 2.02, 2.03]}, "guest_off_its_site_Å": 0.18, "largest_move_of_a_host_atom_Å": 0.27, "the_cell's_moment_μB": 1, "moment_on_the_guest_μB": 0.01, "highest_filled_orbital": {"eV": 0.1, "percent_on_the_guest": 2}, "lowest_empty_orbital": {"eV": 2.49, "percent_on_the_guest": 2}}, "-1": {"nearest_atoms_Å": {"N": [2.0, 2.0, 2.08, 2.08]}, "guest_off_its_site_Å": 0.03, "largest_move_of_a_host_atom_Å": 0.13, "the_cell's_moment_μB": 0, "highest_filled_orbital": {"eV": 0.17, "percent_on_the_guest": 2}, "lowest_empty_orbital": {"eV": 5.25, "percent_on_the_guest": 0}}}}}, "structure": {"host": {"relaxed_in": "r²SCAN", "relaxed_by": "our DFT code", "cell": {"a": 11.845, "b": 3.271, "c": 5.736, "beta": 118.34}, "sites": [["Y", "2a", 0, 0, 0], ["Al", "2a", 0.2359, 0, 0.8852], ["Al", "2a", 0.4979, 0, 0.4855], ["Al", "2a", 0.7508, 0, 0.414], ["N", "2a", 0.053, 0, 0.6809], ["N", "2a", 0.3036, 0, 0.2896], ["N", "2a", 0.5731, 0, 0.2669], ["N", "2a", 0.7878, 0, 0.784]], "starting_structure": "an ordered model of a disordered alloy, made by putting other elements into a structure from the Materials Project or the Crystallography Open Database and relaxing it with the learned potential PET-OMat"}, "defect_in_r²SCAN": {"supercell_vectors_Å": [[0.0, -9.812, 0.0], [9.133, 0.0, 5.029], [-8.634, -4.906, 5.067]], "the_16_nearest_atoms_from_the_guest_by_charge_Å": {"+1": [["N", 1.56, -0.01, -1.17], ["N", -1.82, 0.0, -0.73], ["N", 0.23, 0.83, 1.8], ["N", 0.23, -0.84, 1.8], ["Al", -1.27, 0.0, -2.6], ["Al", 1.44, 1.61, -2.17], ["Y", 0.12, 3.01, 0.59], ["Y", 0.12, -3.02, 0.58], ["Al", 1.44, -1.62, -2.18], ["Al", -2.69, 1.6, -0.15], ["Al", -2.7, -1.61, -0.15], ["Al", 3.2, 0.0, -0.14], ["Al", -1.31, 1.46, 2.88], ["Al", -1.31, -1.47, 2.89], ["Al", 2.01, 1.46, 2.54], ["Al", 2.01, -1.46, 2.54]], "0": [["N", 0.19, -1.4, 1.44], ["N", 0.19, 1.39, 1.44], ["N", 1.46, 0.0, -1.4], ["N", -1.8, 0.0, -0.93], ["Al", -1.29, 0.0, -2.8], ["Al", 3.11, 0.0, -0.42], ["Y", 0.07, -3.16, 0.16], ["Y", 0.07, 3.16, 0.16], ["Al", -2.72, 1.61, -0.43], ["Al", -2.72, -1.61, -0.43], ["Al", 1.39, 1.61, -2.44], ["Al", 1.4, -1.61, -2.44], ["Al", -1.31, -1.57, 2.57], ["Al", -1.31, 1.57, 2.57], ["Al", 1.9, -1.56, 2.22], ["Al", 1.91, 1.56, 2.22]], "-1": [["N", 0.17, -1.53, 1.29], ["N", 0.17, 1.53, 1.29], ["N", 1.43, 0.0, -1.5], ["N", -1.81, 0.0, -1.02], ["Al", 3.07, 0.0, -0.52], ["Al", -1.3, 0.0, -2.88], ["Al", -1.27, 1.6, 2.43], ["Al", -1.28, -1.6, 2.43], ["Al", 1.84, -1.59, 2.07], ["Al", 1.84, 1.59, 2.07], ["Al", -2.73, -1.6, -0.53], ["Y", 0.05, -3.21, 0.02], ["Y", 0.05, 3.22, 0.01], ["Al", -2.73, 1.61, -0.53], ["N", 2.89, 0.0, 1.51], ["Al", 1.39, -1.61, -2.53]]}}}, "notes": {"on all the methods": ["Charges from +1 to −1 were calculated, in a supercell of 72 atoms whose images lie 9.8 Å apart. There, at one mean-value k-point, away from Γ, VASP relaxed 37 defect structures with PBEsol, and then, with r²SCAN, the best at each charge that the defect held. A relaxation stops, often at its first step in the second functional, once it is predicted to gain under 4 meV more in the first or 8 meV in the second (16 after its first step), and that gain is counted. One that runs out of steps may have up to 50 meV left. The size correction (after Kumagai and Oba) uses a static permittivity of 9.7 to 11.6 by axis. Of the structures in PBEsol, 20 began from random distortions, at charges of +1, 0 and −1, and eleven of these came to no usable end. Where PBEsol left other forms near the best there, the lowest few were relaxed in r²SCAN too. Last, one in PBEsol began from the best structure of a nearby charge. That stage found no clearly lower state that is counted.", "This Mg has no valence electron left to give once the defect's charge is −1, so at +1 the further holes are on the host's atoms.", "Only the nearest neighbours are listed, so longer bonds may be left out.", "Every value leaves out spin–orbit coupling, which in r²SCAN hardly changes the host's gap.", "The host was relaxed with its symmetry kept. On a coarser k-mesh that both codes took, VASP's gap with the supercell's PAW files differs from our DFT code's in HSE06 by −0.021 eV (−0.6%), and in DD-RSH-CAM by −0.032 eV (−0.8%).", "DD-RSH-CAM's share of exact exchange comes from the electronic permittivity in r²SCAN, and wasn't made self-consistent. Fitted to the screening in the random-phase approximation on r²SCAN's bands, its inverse range is 1.39 Å⁻¹.", "The search can still miss a lower structure. In 91 settled defects of a random sample, twelve further random starting structures at each charge that they held lowered the least energy at some Fermi level by over 0.1 eV in 11, in r²SCAN's first supercell. The median of those falls was 0.4 eV (17% of the gap), and the largest 1.9 eV. Counting unstable charges too, 27 of 424 states fell by over 0.1 eV. This record's values include no such further random structures.", "To scale any error here, 0.1 eV is 2.7% of this crystal's gap in HSE06. The tests and other runs of ours that the methods' notes cite mostly used earlier builds of the programs."], "on r²SCAN": ["Its formation energy is below zero at every Fermi level, so either the crystal takes up this defect in bulk, or a competing phase that would limit it isn't listed.", "Aligned by the mean electrostatic potential, HSE06's valence-band top lies 0.67 eV below r²SCAN's, and its conduction-band bottom 0.05 eV above r²SCAN's, whose gap is 2.99 eV with the supercell's settings. Unless it is said below, a deep level stays put while those edges move, so its depth changes by that edge's shift.", "With r²SCAN, VASP also relaxed the states that are stable or nearly so in a larger supercell, of 144 atoms whose images lie 12.4 Å apart, and corrected them likewise. That changed their energies by −0.24 eV at +1, −0.10 eV at 0, −0.09 eV at 0 with the hole trapped and −0.05 eV at −1. The results include those changes, while the structures and the relaxation that follows a capture are the first cell's. Any other charge takes the change of the nearest one that was repeated without a trapped carrier. Counting from the valence-band top, the first cell alone gave (+1/0) at 0.43 eV; (0/−1) at 1.14 eV. A still larger cell might move (+1/0) by up to as much again, either way.", "At a charge of −1, it has 4 N at 2.01 to 2.08 Å, where Y had 4 N at 2.12 to 2.21 Å. At a charge of 0, with one unpaired electron and 67% of the atoms' spin on two N, it has 4 N at 2.02 Å, where Y had 4 N at 2.12 to 2.21 Å. At a charge of +1, it has 4 N at 1.95 to 2.00 Å, where Y had 4 N at 2.12 to 2.21 Å, and lies 0.4 Å off the site, and 2 N atoms have moved 0.8 Å towards the defect's site, and two N have formed a bond of 1.66 Å.", "These energies put the crystal 276 meV per atom above its competing phases of other formulas, so it is taken as level with them, which narrows the chemical potentials' range or fixes them.", "At a charge of 0 the defect can capture an electron from the conduction-band bottom, which frees 2.53 eV. The atoms then move, by 1.8 amu^½ Å in mass-weighted distance, and give 0.67 eV to phonons, so the emission peaks at 1.86 eV. Of that relaxation, 0.20 eV is the correction for the cell's size, mostly for the ions' polarisation beyond it. The motion and its forces are only those within the cell. By the forces that set off that motion, the phonons' mean energy is 67 meV, and so the Huang–Rhys factor is 9.9. That makes the band 0.50 eV wide at half its height in the cold, and 0.54 eV at 300 K. The two states' parabolas cross 1.3 eV up, which is the classical barrier to capture without light. Any error in HSE06's gap passes into these energies. Stiff modes rule the phonons' mean energy, so the Huang–Rhys factor is a lower bound. In our tests of an earlier version of this method in GaN, emission peaks were 0.15 to 0.9 eV too low, or 4 to 26% of its gap.", "N₂ is taken as no richer than at 1000 K and 1 bar, and all else is at 0 K. No growth is in equilibrium with so unstable a crystal. ", "The level (+1/0) lies inside r²SCAN's own valence band, and would leave the gap if it moved with that edge to HSE06's. HSE06 often makes so wide a gap too narrow, by a few tenths of an eV or, in the widest, by over 2 eV, so levels may lie further from one edge or both than is given, and one just inside the true gap may be missed. The edges' error also passes into the formation energies of charged states, and of those with a shallow or localised carrier.", "The chemical potentials rest on energies at 0 K in r²SCAN, by our DFT code, of the elements, the host and any competing phases, each relaxed within its symmetry and searched for lower magnetic states in small cells. Those phases were picked from lists of known and predicted crystals by earlier calculations and learned potentials' estimates, so one may have been missed. Unmeasured cells that seem to be only the host with a little of the guest weren't counted."], "on HSE06": ["Our DFT code then relaxed the perfect cell and four of the defect's structures in HSE06, on the same lattice. The perfect cell's atoms moved by up to 0.01 Å, which gained 0.02 eV, and the defect's structures were given the same moves beforehand. The valence-band top and the gap of 3.73 eV are HSE06's by our DFT code for the crystal's own cell, whose atoms were relaxed likewise, but on a k-mesh and with its symmetry kept. That widened the gap by 0.02 eV.", "At each structure's end our DFT code searched for a lower electronic state, with the net spin free. The atoms were held in that search, so it can miss a state that is lower only once they have moved. For the states that count it found none more than 0.03 eV lower.", "With r²SCAN, VASP also relaxed the states that are stable or nearly so in a larger supercell, of 144 atoms whose images lie 12.4 Å apart, and corrected them likewise. That changed their energies by −0.24 eV at +1, −0.10 eV at 0 and −0.05 eV at −1. HSE06 wasn't run in that cell, and its energies at those charges are given the same changes. A still larger cell might move a level by up to as much again, either way. Any other charge takes the change of the nearest one that was repeated without a trapped carrier. Where its own hole is spread and not trapped, that state takes the change of the one without it.", "As the Fermi level rises through the gap, the defect's charge goes from +1 to 0, then −1. (+1/0) lies 0.74 eV above the valence-band top and 2.99 eV below the conduction-band bottom. (0/−1) lies 0.97 eV above the valence-band top and 2.76 eV below the conduction-band bottom.", "Counting from the valence-band top, the study from r²SCAN's energies, in HSE06's gap of 3.71 eV on r²SCAN's structure, has (+1/0) at 0.58 eV; (0/−1) at 1.18 eV.", "At a charge of −1, it has 4 N at 2.00 to 2.08 Å, where Y had 4 N at 2.12 to 2.21 Å. At a charge of 0, with one unpaired electron and 76% of the atoms' spin on two N, it has 4 N at 2.02 Å, where Y had 4 N at 2.12 to 2.21 Å. At a charge of +1, it has 4 N at 1.96 to 2.00 Å, where Y had 4 N at 2.12 to 2.21 Å, and lies 0.4 Å off the site, and 2 N atoms have moved 0.8 Å towards the defect's site, and two N have formed a bond of 1.66 Å.", "The defect's own relaxation in HSE06 gained 0.01 eV at +1, 0.02 eV at 0 and 0.00 eV at −1.", "At a charge of 0 the defect can capture an electron from the conduction-band bottom, which frees 2.76 eV. The atoms then move, by 2.0 amu^½ Å in mass-weighted distance, and give 0.84 eV to phonons, so the emission peaks at 1.93 eV. Of that relaxation, 0.21 eV is the correction for the cell's size, mostly for the ions' polarisation beyond it. The motion and its forces are only those within the cell. By the forces that set off that motion, the phonons' mean energy is 67 meV, and so the Huang–Rhys factor is 13. That makes the band 0.56 eV wide at half its height in the cold, and 0.60 eV at 300 K. The two states' parabolas cross 1.1 eV up, which is the classical barrier to capture without light. Any error in HSE06's gap passes into these energies. Stiff modes rule the phonons' mean energy, so the Huang–Rhys factor is a lower bound. This hybrid's light, as it's calculated here, wasn't checked against measurement.", "The charge 0 is stable by only 0.11 eV, which is within this method's error, so it may not be stable at all. HSE06 often makes so wide a gap too narrow, by a few tenths of an eV or, in the widest, by over 2 eV, so levels may lie further from one edge or both than is given, and one just inside the true gap may be missed.", "The search can miss holes that are trapped on separate anions, and the hybrid was given a further start for them only where its notes say so, on one choice of atoms. So a state with several holes may lie lower than any here, by some tenths of an eV or more, which would move or add levels on the valence band's side."], "on DD-RSH-CAM": ["Our DFT code then relaxed the perfect cell and four of the defect's structures in DD-RSH-CAM, on the same lattice. The perfect cell's atoms moved by up to 0.01 Å, which gained 0.03 eV, and the defect's structures were given the same moves beforehand. The valence-band top and the gap of 4.26 eV are DD-RSH-CAM's by our DFT code for the crystal's own cell, whose atoms were relaxed likewise, but on a k-mesh and with its symmetry kept. That widened the gap by 0.04 eV. DD-RSH-CAM's share of exact exchange falls from 100% at short range to 20% at long range, which is the inverse of the crystal's electronic permittivity, and is half way between at 0.3 Å.", "At each structure's end our DFT code searched for a lower electronic state, with the net spin free. The atoms were held in that search, so it can miss a state that is lower only once they have moved. For the states that count it found none more than 0.03 eV lower.", "With r²SCAN, VASP also relaxed the states that are stable or nearly so in a larger supercell, of 144 atoms whose images lie 12.4 Å apart, and corrected them likewise. That changed their energies by −0.24 eV at +1, −0.10 eV at 0 and −0.05 eV at −1. DD-RSH-CAM wasn't run in that cell, and its energies at those charges are given the same changes. A still larger cell might move a level by up to as much again, either way. Any other charge takes the change of the nearest one that was repeated without a trapped carrier. Where its own hole is spread and not trapped, that state takes the change of the one without it.", "As the Fermi level rises through the gap, the defect's charge goes from +1 to 0, then −1. (+1/0) lies 1.07 eV above the valence-band top and 3.19 eV below the conduction-band bottom. (0/−1) lies 1.44 eV above the valence-band top and 2.82 eV below the conduction-band bottom.", "Counting from the valence-band top, the study from r²SCAN's energies, in HSE06's gap of 3.7 eV, has (+1/0) at 0.58 eV; (0/−1) at 1.18 eV. That puts (+1/0) 3.13 eV and (0/−1) 2.53 eV below HSE06's conduction-band bottom.", "At a charge of −1, it has 4 N at 2.00 to 2.08 Å, where Y had 4 N at 2.12 to 2.21 Å. At a charge of 0, with one unpaired electron and 79% of the atoms' spin on two N, it has 4 N at 2.02 Å, where Y had 4 N at 2.12 to 2.21 Å. At a charge of +1, it has 4 N at 1.96 to 2.00 Å, where Y had 4 N at 2.12 to 2.21 Å, and lies 0.4 Å off the site, and 2 N atoms have moved 0.8 Å towards the defect's site, and two N have formed a bond of 1.66 Å.", "The defect's own relaxation in DD-RSH-CAM gained 0.02 eV at +1, 0.02 eV at 0 and 0.01 eV at −1.", "At a charge of 0 the defect can capture an electron from the conduction-band bottom, which frees 2.82 eV. The atoms then move, by 2.0 amu^½ Å in mass-weighted distance, and give 0.88 eV to phonons, so the emission peaks at 1.94 eV. Of that relaxation, 0.21 eV is the correction for the cell's size, mostly for the ions' polarisation beyond it. The motion and its forces are only those within the cell. By the forces that set off that motion, the phonons' mean energy is 67 meV, and so the Huang–Rhys factor is 13. That makes the band 0.57 eV wide at half its height in the cold, and 0.62 eV at 300 K. The two states' parabolas cross 1.1 eV up, which is the classical barrier to capture without light. Any error in DD-RSH-CAM's gap passes into these energies. Stiff modes rule the phonons' mean energy, so the Huang–Rhys factor is a lower bound. This hybrid's light, as it's calculated here, wasn't checked against measurement.", "The search can miss holes that are trapped on separate anions, and the hybrid was given a further start for them only where its notes say so, on one choice of atoms. So a state with several holes may lie lower than any here, by some tenths of an eV or more, which would move or add levels on the valence band's side."]}, "run_times": ["HSE06 single point, with a search for lower states, in our DFT code, 2 runs (72 atoms): 175 to 254 s each on 8 vCPUs (AMD EPYC, Intel Xeon).", "HSE06 relaxation, with a search for lower states, in our DFT code, 5 runs (72 atoms): 117 to 645 s each on 8 vCPUs (AMD EPYC).", "HSE06 band edges of the host in our DFT code (8 atoms): 15 s on 16 vCPUs (AMD EPYC).", "HSE06 relaxation of the host's own cell in our DFT code (8 atoms): 34 s on 8 vCPUs (AMD EPYC).", "HSE06 band edges of the host in our DFT code (8 atoms): 35 s on 8 vCPUs (Intel Xeon).", "DD-RSH-CAM single point, with a search for lower states, in our DFT code, 2 runs (72 atoms): 164 to 261 s each on 8 vCPUs (AMD EPYC, Intel Xeon).", "DD-RSH-CAM relaxation, with a search for lower states, in our DFT code, 5 runs (72 atoms): 179 to 1,369 s each on 8 vCPUs (AMD EPYC, Intel Xeon).", "DD-RSH-CAM band edges of the host in our DFT code (8 atoms): 25 s on 16 vCPUs (AMD EPYC).", "DD-RSH-CAM relaxation of the host's own cell in our DFT code (8 atoms): 42 s on 8 vCPUs (AMD EPYC).", "DD-RSH-CAM band edges of the host in our DFT code (8 atoms): 39 s on 8 vCPUs (AMD EPYC).", "HSE06 single point of a reference in our DFT code, 2 runs (2 atoms): 24 to 66 s each on 8 vCPUs (AMD EPYC, Intel Xeon).", "r²SCAN single point, with a search for lower states, in our DFT code, 4 runs (72 atoms): 29 to 118 s each on 8 vCPUs (AMD EPYC, Intel Xeon).", "r²SCAN single point of a reference in our DFT code, 2 runs (2 atoms): 3 to 10 s each on 8 vCPUs (AMD EPYC, Intel Xeon).", "G₀W₀ of the host in our DFT code (8 atoms): 34 s on 16 vCPUs (Intel Xeon).", "G₀W₀ of a doped supercell in our DFT code, 2 runs (72 atoms): 45 to 99 s each on 16 vCPUs (AMD EPYC)."]}